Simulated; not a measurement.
{"formula": "NaLi2PaS4", "space_group": "P2/m", "property": "spin–orbit splittings at the band edges", "method": {"name": "r²SCAN with spin–orbit coupling", "program": "dft", "known_error": "In our tests on 11 semiconductors with no atom heavier than tellurium, r²SCAN's split-off energies were typically 5% under the measured ones (in Carrier and Wei, arXiv:cond-mat/0403409), while its gaps are usually too narrow, and its spin splittings have had only one test against measurement (Sakano et al., arXiv:1205.3005)."}, "notes": ["The bands, and so the gap, were made self-consistent with spin–orbit coupling, with no atom moved.", "The crystal has an inversion, which with time reversal keeps every level twofold, so no band's spins are split.", "Coordinates of k are in the reciprocal axes of the conventional cell.", "The remaining notes are on the crystal's structure and ground state.", "Few compounds of Pa have been made, so a missing competing phase is likelier than usual.", "The gap in r²SCAN is typically 20 to 30% too narrow, by our tests.", "With spin–orbit coupling a gap in r²SCAN is usually too narrow, so it needn't be nearer the real one than the gap without."], "values": {"r²SCAN_gap_without_the_coupling_eV": 1.7, "r²SCAN_gap_with_the_coupling_eV": 1.52, "valence_top_at": "near k = (0.34, 0.18, 0.36)", "conduction_bottom_at": "near k = (0.25, 0.5, −0.25)", "valence_spin_splitting_meV": 0, "valence_spin_splitting_coefficient_α_eV_Å": 0, "conduction_spin_splitting_meV": 0, "conduction_spin_splitting_coefficient_α_eV_Å": 0}, "structure": {"cell": {"a": 6.413, "b": 4.006, "c": 6.692, "beta": 108}, "sites": [["Na", "1a", 0, 0, 0], ["Li", "1e", 0.5, 0.5, 0], ["Li", "1g", 0.5, 0, 0.5], ["Pa", "1f", 0, 0.5, 0.5], ["S", "2m", 0.2473, 0, 0.7303], ["S", "2n", 0.2497, 0.5, 0.2687]], "relaxed_in": "r²SCAN", "starting_structure": "a calculated one from the Alexandria database"}, "ground_state": {"method": "r²SCAN", "program": "dft", "energy_above_hull_meV_per_atom": 44, "magnetic_order": "none"}, "notes_on_the_results": {"notes": ["Without the coupling, the conduction edge at the zone-boundary point k = (0, 0.5, 0) has three levels within 374 meV. With it, the second pair of levels there lies 489 meV higher than the first, and the third 653 meV higher. The closest fit to one threefold level has a split-off energy of 509 meV. That doesn't count as a value, since they may be unrelated f levels of Pa.", "Without the coupling, the valence edge isn't a threefold level that lies clear of the other bands, so it gets no split-off energy."]}, "run_times": {"this_property": ["r²SCAN+SOC single point with band energies (8 atoms, 54 k-points, with a search for the band edges over many further k-points): 4 s on 16 vCPUs (AMD EPYC)."]}}